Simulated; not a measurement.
{"formula": "LiCdBO3", "space_group": "P-6", "property": "elastic stiffness", "method": {"name": "r²SCAN, from the stresses under strains of about 1% with the atoms relaxed, at 0 K", "program": "dft", "known_error": "In our tests of r²SCAN on semiconductors and insulators without moments, the bulk modulus was typically 6% from the measured one (167 crystals), and the shear modulus 4%, mostly too high (57)."}, "notes": ["The constants are the independent ones, in Voigt's notation, with x along a and y in the plane of a and b.", "The first three moduli are a polycrystal's, as Hill's means of Reuss's and Voigt's bounds, and they give the sound speeds and the Debye temperature. The hydrostatic bulk modulus is a single crystal's, in the limit of zero pressure. The minimum conductivity is Cahill's estimate of what vibrations alone would carry in the same solid fully disordered, at high temperature, and isn't the crystal's.", "An elastically stable crystal can still have unstable vibrations.", "The remaining notes are on the crystal's structure and ground state.", "The gap in r²SCAN is typically 20 to 30% too narrow, by our tests."], "caution": "Some of these results are doubtful; see the notes after them.", "structure": {"cell": {"a": 8.312, "c": 3.255}, "sites": [["Li", "3j", 0.3832, 0.0413, 0], ["Cd", "3k", 0.0302, 0.7027, 0.5], ["B", "1a", 0, 0, 0], ["B", "1c", "1/3", "2/3", 0], ["B", "1f", "2/3", "1/3", 0.5], ["O", "3j", 0.1915, 0.1055, 0], ["O", "3j", 0.2276, 0.4755, 0], ["O", "3k", 0.5402, 0.1446, 0.5]], "relaxed_in": "r²SCAN", "starting_structure": "a measured one from the Crystallography Open Database"}, "values": {"bulk_modulus_GPa": 96.9, "shear_modulus_GPa": 29.6, "young_modulus_GPa": 80.6, "poisson_ratio": 0.36, "elastically_stable": true, "elastic_constants_GPa": {"C11": 191, "C12": 75.5, "C13": 56.7, "C33": 132, "C44": 11.3}, "density_g_per_cm3": 4.56, "hydrostatic_bulk_modulus_GPa": 94.7, "bulk_modulus_bounds_GPa": [94.7, 99.1], "shear_modulus_bounds_GPa": [21.5, 37.7], "universal_anisotropy_index": 3.8, "bulk_over_shear_modulus": 3.27, "young_moduli_along_x_y_z_GPa": [151, 151, 108], "linear_compressibilities_along_x_y_z_per_TPa": [2.62, 2.62, 5.31], "longitudinal_sound_speed_km_per_s": 5.47, "transverse_sound_speed_km_per_s": 2.55, "mean_sound_speed_km_per_s": 2.87, "debye_temperature_K": 386, "minimum_lattice_thermal_conductivity_W_per_m_K": 1.2}, "measured": ["Measured: density 4.5 g/cm³ (hexagonal, single crystal)."], "ground_state": {"method": "r²SCAN", "program": "dft", "energy_above_hull_meV_per_atom": 0, "magnetic_order": "none"}, "notes_on_the_results": {"notes": ["The crystal is so anisotropic that its polycrystal's shear modulus, and what follows from that, is only a rough guide."]}, "run_times": {"this_property": ["r²SCAN relaxation in a fixed cell for the elastic constants, 3 runs (18 atoms, 144 k-points): from 14 s (2 steps) to 33 s (4 steps) on 4 vCPUs, summing to 69 s.", "r²SCAN relaxation in a fixed cell for the elastic constants (18 atoms, 144 k-points, 5 steps): 42 s on 16 vCPUs (Intel Xeon).", "r²SCAN relaxation in a fixed cell for the elastic constants (18 atoms, 144 k-points, 5 steps): 4 s on one H100 GPU.", "Together these used 16 vCPU-minutes and 4 s of an H100."]}}